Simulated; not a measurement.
{"formula": "KYCu2O4", "space_group": "P4/mmm", "property": "orbital make-up of the electronic states", "method": {"name": "r²SCAN+U (U = 3 eV on Cu), with Löwdin's projections of the states", "program": "our DFT code", "known_error": "In our tests on eleven compounds of Cr to Ni, VASP's U, which acts on other orbitals than our DFT code's, gave the d states 1 to 9 points more of the valence edge, in one made the lowest empty state another band's, and moved the d states' centre up by up to 0.4 eV and the anion's p down by up to 0.6 in the five where those were compared, while another choice of orbitals often changes a share by 10 to 60% of itself."}, "notes": ["Our DFT code projects the states on free atoms' orbitals, made orthogonal by Löwdin's method, and our own script averages over energy, so counts and shares are approximate.", "A shell's centre is the mean energy of the middle 80% of its filled states, over all its element's atoms, and its marks are the means around their 10% and 90% points. Its count includes its share of the bonds, so a formally empty shell has one too.", "What a shell has below the lowest energy that is counted, as in the 2s bands of N, O and F, is left out, so its count can be short.", "Energies are from the valence-band top, and states are counted down to −12 eV, or −17 for K 3p. A shell may have gaps between its marks, so its centre is a mean and needn't be a level. Weight in a distant band can pull a mark far out, and the centre too.", "The U lowers the filled states of the shell that it acts on and raises the empty ones, so these figures depend on its size.", "The shares of the highest filled and the lowest empty state are means over any states that are degenerate with them. Those within 0.3 eV can differ, since a flatter band nearby can outweigh that state.", "The rest of the states lies in shells that aren't named, such as most elements' outer s, or in no orbital, as between the atoms. Most metals' empty p shells aren't projected on, so their neighbours' counts and shares take in part of that weight.", "The d shell of Y is wide enough to take in part of the neighbours' states, so its weight in the filled states can be too high.", "The remaining notes are on the crystal's structure and ground state.", "In our tests on ten oxides and oxychlorides of divalent Cu, the gap in r²SCAN with a U missed measured ones by 0.4 eV on average, and was from 1.0 too narrow to 0.4 too wide.", "r²SCAN+U can choose the wrong magnetic order, or give one to a crystal that really has none."], "caution": "The crystal's structure or ground state is in some doubt; see the notes after the results.", "values": {"filled_shells": {"K 3p": {"electrons_per_atom": 5.9, "centre_eV": -12.61, "lower_mark_eV": -12.7, "upper_mark_eV": -12.5}, "Y 4d": {"electrons_per_atom": 1.2, "centre_eV": -3.22, "lower_mark_eV": -5.5, "upper_mark_eV": -1.4}, "Cu 3d": {"electrons_per_atom": 9.2, "centre_eV": -4.03, "lower_mark_eV": -5.6, "upper_mark_eV": -1.8}, "O 2p": {"electrons_per_atom": 5.1, "centre_eV": -2.58, "lower_mark_eV": -5.4, "upper_mark_eV": -0.8}}, "shares_within_0.3_eV_of_the_valence_band_top_percent": {"O 2p": 73, "Cu 3d": 22, "Y 4d": 1, "the rest": 4}, "shares_within_0.3_eV_of_the_conduction_band_bottom_percent": {"Cu 3d": 65, "O 2p": 19, "Y 4d": 1, "the rest": 16}, "shares_of_the_highest_filled_state_percent": {"O 2p": 75, "Cu 3d": 21, "Y 4d": 1, "the rest": 3}, "shares_of_the_lowest_empty_state_percent": {"Cu 3d": 67, "O 2p": 14, "Y 4d": 1, "the rest": 18}}, "structure": {"cell": {"a": 3.857, "c": 7.016}, "sites": [["K", "1a", 0, 0, 0], ["Y", "1b", 0, 0, 0.5], ["Cu", "2h", 0.5, 0.5, 0.2775], ["O", "4i", 0, 0.5, 0.2979]], "relaxed_in": "r²SCAN+U (U = 3 eV on Cu)", "starting_structure": "a calculated one from the Materials Project"}, "ground_state": {"method": "r²SCAN+U", "program": "our DFT code", "energy_above_hull_meV_per_atom": 12, "magnetic_order": "antiferromagnetic"}, "notes_on_the_results": {"notes": ["The highest energy at which K 3p holds most of the states is −12.42 eV, and the next band begins 5.50 eV above that.", "The remaining notes are on the crystal's structure and ground state.", "The electrons with a U may settle in several states, and this is the lowest that a search found in this cell."]}, "run_times": {"this_property": ["Our DFT code, r²SCAN+U single point with density of states (16 atoms, 144 k-points, 800-point k-mesh for the density of states, spin-polarised): 20 s on 16 vCPUs (AMD EPYC)."]}}